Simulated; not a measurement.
{"formula": "Ca3Ta2O8", "space_group": "I4_1/a", "property": "lattice thermal conductivity", "of": {"temperature_K": 600}, "method": {"name": "the phonons' Boltzmann equation with three-phonon, four-phonon and isotope scattering, and wave-like tunnelling between branches, on forces from r²SCAN", "program": "The DFT code, phono3py 4.13 and FourPhonon 1.3, with our own scripts for the force constants", "known_error": "In our test of r²SCAN near 300 K on 7 crystals with such strongly damped phonons, it was typically a factor of 1.4 from the measured value, and mostly too low."}, "notes": ["The crystal is taken as perfectly ordered, and any mixing of its elements on one kind of site, as in a solid solution, would usually lower the conductivity, and greatly if their masses differ widely.", "The conductivity is a mean over directions, for the perfect lattice as it is at 0 K, whether or not that survives to this temperature.", "The force constants were fitted to the forces in 36 randomly displaced supercells, with Born charges found by perturbation theory with r²SCAN.", "The strongest bonds set the cubic forces' share, which says little of a loosely held atom.", "The carriers' medians are weighted by the heat that each mode carries, and that of the free path needn't be the product of the other two. These medians follow whichever modes still carry the heat, so more scattering can raise them.", "Branches are counted from the lowest at each wavevector.", "The phonons' mesh has 90 wavevectors, and a listed mode's share of the heat is that of all its equivalent wavevectors together. The modes nearest Γ also stand for the longer waves that the mesh misses, so their shares, and those of the lowest frequencies, depend on the mesh.", "Tunnelling between branches is in the conductivity, and is left out of the shares of the heat and of the medians.", "An element's sites are numbered in the order in which the structure lists them.", "Wavevectors q are in the reciprocal axes of the conventional cell.", "The values leave out spin–orbit coupling.", "The remaining notes are on the crystal's structure and ground state.", "In a wide-gap oxide of Ti, V, Nb, Ta, Mo or W, the gap in r²SCAN is typically 0 to 15% below the measured edge of absorption, by our tests."], "caution": "Some of these results are doubtful; see the notes after them.", "values": {"conductivity_W_per_m_K": 1.5, "conductivity_by_axis_W_per_m_K": {"a": 1.5, "b": 1.5, "c": 1.6}, "isotopically_pure_conductivity_W_per_m_K": 1.5, "conductivity_in_100_nm_grains_W_per_m_K": 1.4, "conductivity_by_axis_within_one_100_nm_grain_W_per_m_K": {"a": 1.4, "b": 1.4, "c": 1.5}, "frequency_below_which_heat_is_carried_in_100_nm_grains_cm-1": {"50%": 52, "90%": 318}, "percent_of_heat_by_the_lowest_three_branches_in_100_nm_grains": 68, "lattice_thermal_diffusivity_mm2_per_s": 0.51, "isochoric_heat_capacity_MJ_per_m3_K": 2.93, "heat_carriers": {"median_free_path_nm": 8.3, "median_speed_km_per_s": 3.0, "median_lifetime_ps": 2.4, "percent_of_heat_capacity_that_carries_half_the_heat": 0.37}, "frequency_below_which_heat_is_carried_cm-1": {"50%": 46, "90%": 285}, "percent_of_heat_by_frequency_cm-1": {"0 to 50": 51, "50 to 100": 30, "100 to 150": 3, "150 to 200": 2, "200 to 250": 2, "250 to 300": 2, "300 to 350": 2, "350 to 400": 2, "400 to 450": 1, "over 450": 5}, "percent_of_heat_by_branch": {"1": 28, "2": 23, "3": 21, "4": 3, "5": 1, "6": 2, "7 to 156": 22}, "modes_that_carry_the_most_heat": [{"branch": 1, "at": "q = (1/3, 0, 0)", "equivalent_wavevectors": 4, "frequency_cm-1": 31, "speed_km_per_s": 3.1, "lifetime_ps": 9.4, "percent_of_heat": 8.9}, {"branch": 3, "at": "q = (0, 0, 1/5)", "equivalent_wavevectors": 2, "frequency_cm-1": 38, "speed_km_per_s": 5.6, "lifetime_ps": 8.8, "percent_of_heat": 7.7}, {"branch": 2, "at": "q = (1/3, 0, 1/5)", "equivalent_wavevectors": 8, "frequency_cm-1": 38, "speed_km_per_s": 3.0, "lifetime_ps": 4.8, "percent_of_heat": 6.6}, {"branch": 1, "at": "q = (1/3, 0, 1/5)", "equivalent_wavevectors": 8, "frequency_cm-1": 35, "speed_km_per_s": 2.8, "lifetime_ps": 5.4, "percent_of_heat": 6.5}, {"branch": 3, "at": "q = (1/3, 0, 0)", "equivalent_wavevectors": 4, "frequency_cm-1": 53, "speed_km_per_s": 5.1, "lifetime_ps": 2.4, "percent_of_heat": 6.1}, {"branch": 3, "at": "q = (1/3, 0, 1/5)", "equivalent_wavevectors": 8, "frequency_cm-1": 65, "speed_km_per_s": 4.5, "lifetime_ps": 1.6, "percent_of_heat": 4.8}, {"branch": 2, "at": "q = (1/3, 0, 0)", "equivalent_wavevectors": 4, "frequency_cm-1": 32, "speed_km_per_s": 3.2, "lifetime_ps": 3.9, "percent_of_heat": 3.9}, {"branch": 2, "at": "q = (1/3, 1/3, 1/5)", "equivalent_wavevectors": 8, "frequency_cm-1": 46, "speed_km_per_s": 2.8, "lifetime_ps": 2.9, "percent_of_heat": 3.0}], "heat_capacity_weighted_anharmonic_linewidth_percent_of_frequency": 7.9, "cubic_forces_at_classical_thermal_displacements_percent_of_harmonic": 21, "four_phonon_percent_of_heat_carrying_phonons_scattering": 12, "tunnelling_percent_of_conductivity": 60}, "structure": {"origin_choice": 2, "cell": {"a": 11.668, "c": 10.036}, "sites": [["Ca", "4a", 0, 0.25, 0.125], ["Ca", "4b", 0, 0.25, 0.625], ["Ca", "16f", 0.128, 0.0488, 0.4001], ["Ta", "16f", 0.0806, 0.0565, 0.8742], ["O", "16f", 0.0397, 0.4019, 0.0099], ["O", "16f", 0.0393, 0.4375, 0.7452], ["O", "16f", 0.0546, 0.3869, 0.4437], ["O", "16f", 0.187, 0.4616, 0.2295]], "relaxed_in": "r²SCAN", "starting_structure": "a calculated one from the Materials Project"}, "ground_state": {"method": "r²SCAN", "program": "dft", "energy_above_hull_meV_per_atom": 25, "magnetic_order": "none"}, "notes_on_the_results": {"notes": ["The conductivity would be 6% higher without four-phonon scattering, and unchanged in the relaxation-time approximation.", "Our own correction for the longest sound waves, which phono3py's mesh samples poorly, gives 8% of the conductivity.", "The grains' walls are taken to scatter every phonon. The conductivity in grains includes 0.90 W/(m K) of tunnelling, which was calculated again with the walls' scattering added to the modes' widths. The values by axis within one grain include tunnelling.", "Tunnelling isn't calculated again for the mean values without four-phonon scattering and with one isotope of each element, but is held at 0.90 W/(m K).", "By the fitted force constants, the lowest optical mode at Γ is 76 cm⁻¹, with 56% of its kinetic energy on Ta, 25% on O and 19% on Ca (17% on Ca1); and the lowest mode of the waves that double the cell, at q = (1/2, 0, 1/2), is 55 cm⁻¹, with 62% of its kinetic energy on Ta, 22% on Ca (11% on Ca3 and 10% on Ca1) and 16% on O. A mode can be low because its atoms are heavy, so these shares needn't show which atom is held most loosely.", "At 600 K its phonons are strongly damped. Heat then also shifts their frequencies, which is left out, and can change the value by a third or more.", "A separate calculation of its harmonic spectrum, by frozen waves, found no imaginary mode at its own wavevectors.", "The remaining notes are on the crystal's structure and ground state.", "Learned potentials relaxed some other structures of this formula and put them higher, and DFT didn't calculate them, so one may still be lower."]}, "run_times": {"this_property": ["Drawing of randomly displaced supercells: 5 s on 4 vCPUs (Intel Xeon).", "r²SCAN single point, 40 runs: from 15 s (208 atoms, 1 k-point) to 92 s (260 atoms, 4 k-points) on 16 vCPUs, summing to 26 min.", "r²SCAN DFPT permittivity and Born charges with their ground state (52 atoms, 3×3×3 k-mesh, further k-points of its own for the field's response): 36 s on 16 vCPUs (AMD EPYC).", "phono3py and FourPhonon, phonon Boltzmann transport with three-phonon scattering and randomly sampled four-phonon processes, after a fit of force constants to given forces (52 atoms, 90 three-phonon q-points): 17 min on 16 vCPUs (AMD EPYC).", "Together these used 11 vCPU-hours."]}}